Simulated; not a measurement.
{"subject": "Diffusion of one Al adatom on Ru(0001) under 3% of biaxial tension", "series": ["Adatoms on Ru(0001) under 3% of biaxial tension, in which the adatom changes", "Al adatoms on Ru(0001), under strain, in which the biaxial strain changes"], "substrate": "The cell has Ru₆₄ and one adatom, in 11.11 × 11.11 Å at 60°, and is 21.9 Å high. It was cut from the hcp crystal (a = 2.697 Å in r²SCAN+rVV10, and r²SCAN+rVV10's c/a of 1.577), with close-packed rows along x, and its lowest 32 atoms are held. The clean slab was relaxed in each semilocal method, also from one random shake, which found nothing lower by over 0.02 eV. No other reconstruction was tried, whatever the real face does.", "method": {"r²SCAN+rVV10": "Plane-wave PAW in the DFT code, with a cutoff of 450 eV (the middle of a smooth one), 3 × 3 k-points centred on Γ, Gaussian smearing of 0.15 eV extrapolated to zero, and a dipole correction. Sites and saddles were run without spin, unless a test of each found a lower magnetic state. Each site and saddle is converged to 0.03 eV/Å on DFT's own forces, and each saddle's DFT curvature along its path is negative or nearly zero, unless a doubt says otherwise. Forces had an SCF tolerance of 1e-6 eV an atom, which is looser than the default. Each energy had the default, and the program's search for lower electronic states.", "PBEsol": "Converged in the same way at its own lattice constant (-0.2%), with a cutoff of 420 eV. Its points began at r²SCAN+rVV10's, and it had no search of its own for other sites or paths.", "RPBE": "Converged in the same way at its own lattice constant (+1.4%), with a cutoff of 420 eV. Its points began at r²SCAN+rVV10's, and it had no search of its own for other sites or paths.", "search": "The learned potential PET-MAD-S v1.6.0, corrected to this case's 12 r²SCAN+rVV10 points, proposed the structures. From 6 unlike places it found 2 sites and traced 2 paths between sites, and 4 exchanges with one surface atom, of which DFT followed the lowest if it came within about 0.6 eV of the hops. Every energy here is DFT's, but which sites a saddle joins, and the stability of each point in other directions, rest on that corrected potential. An exchange that DFT didn't follow can still end far below the adatom's lowest site.", "left_out": "The energies have no zero-point or thermal part, and no spin–orbit coupling. The cell is neutral, and the surface has no defects but those named."}, "known_errors": ["No measurement on a strained, capped, alloyed or partly covered metal was compared. Against 87 measured barriers on flat faces, mostly of metals, r²SCAN+rVV10's median error is 26% (0.08 eV), more often too high than too low, which misses our mark of 20%. Between cases that share an adatom or a substrate and differ by over 0.1 eV, it has the right order in 169 of 186 pairs, with a mean error of 47% of the mean difference. The measurements have errors too, and those of different laboratories sometimes differ severalfold. On the 67 that all three have, the median errors are 25% in r²SCAN+rVV10, 26% in PBEsol and 19% in RPBE.", "Against 26 measured adsorption energies of metal atoms, nearly all on metals, r²SCAN+rVV10's median error is 26% (0.53 eV; always guessing the measured median gives 15%), and it binds too strongly in 21. That misses our mark of 10%.", "A harder search from other starts, begun on another potential, was made for 24 random cases of this sort. It changed none of 31 barriers by over 0.03 eV, and 2 more had a value in only one of the searches. Rearranged structures are only met by chance, and it met one over 0.1 eV below the usual search's lowest in 1 of those cases. In one its lowest site was 1.6 eV (20%) higher.", "In 15 random cases on flat metals, two more layers with a finer k-mesh and more vacuum changed barriers by a mean of 0.01 eV (2% of their mean size) and at most 0.03 eV, and adsorption energies by a mean of 0.04 eV (1% or less of their mean size) and at most 0.14 eV. In 1 case the larger cell gave no barrier. In one more the two cells' lowest sites were unlike structures, 2.8 eV apart.", "In 11 random cases on flat metals, a wider cell changed barriers by a mean of 0.01 eV (3% of their mean size) and at most 0.07 eV, and adsorption energies by a mean of 0.04 eV (1% of their mean size) and at most 0.11 eV. In one more the two cells' lowest sites were unlike structures, 1.1 eV apart."], "meanings": "An adsorption energy is from the clean slab and the free atom, and is negative where the atom binds. A barrier for hopping is the highest saddle on the lowest route that was found from the adatom's lowest site to a copy of it, less that site's energy. A structure counts as rearranged, and not as a site, if an atom of the slab has left its place, or if the adatom lies over 2 Å below where it would touch the slab from above (by covalent radii).", "energies_eV": {"barrier for hopping, in the easiest direction": {"r²SCAN+rVV10": 0.253, "PBEsol": 0.224, "RPBE": 0.212}, "adsorption energy": {"r²SCAN+rVV10": -4.766, "PBEsol": -4.741, "RPBE": -3.951}}, "agreement_between_methods": ["The barrier for hopping spans 0.041 eV among these 3 methods, or 18% of their mean size.", "The adsorption energy spans 0.815 eV among these 3 methods, or 18% of their mean size.", "They agree on the sign of each energy that more than one of them gives."], "rates_per_second": {"about": "At 25, 100, 250 and 400 °C, for crossing one copy of that saddle from the site that its barrier counts from, by transition-state theory with no tunnelling or recrossing. Every method takes r²SCAN+rVV10's prefactors, which treat the adatom alone, on a held slab, as a quantum harmonic oscillator. The prefactors haven't been checked against measurements, and an error of 0.1 eV in a barrier changes a rate 49-fold at 25 °C and 5.6-fold at 400 °C.", "hopping, in the easiest direction": {"prefactor": "4.1e12, 4.1e12, 4.1e12, 4.1e12 (from vibrations of 5.4, 5.4 and 9.2 THz at the site, and 6.9 and 9.4 THz across the saddle)", "r²SCAN+rVV10": "2.2e8, 1.6e9, 1.5e10, 5.3e10", "PBEsol": "6.8e8, 3.9e9, 2.9e10, 8.7e10", "RPBE": "1.1e9, 5.7e9, 3.7e10, 1.1e11", "fastest_over_slowest": "4.9, 3.6, 2.5, 2"}}, "routes_in_r²SCAN+rVV10": {"barrier for hopping, in the easiest direction": "Routes of this height span the whole plane. On the corrected potential one of them has 2 moves, of 1.6 and 1.6 Å, and advances by (1.4, 2.4) Å."}, "sites_and_saddles_in_r²SCAN+rVV10": {"lowest site": {"place": "an hcp hollow (above an atom of the second layer)", "nearest_neighbours_A": "3 Ru at 2.46", "height_over_the_clean_slab's_outermost_atom_A": 1.76, "most_displaced_atom_of_the_slab": "Ru, by 0.15 Å", "adatom's_Bader_charge_e": 1.16, "adatom's_Hirshfeld_moment_muB": 0.0, "cell's_moment_muB": 2.08, "change_in_the_work_function_eV": -0.2, "atoms_around_the_adatom_A": "Al 0.00 0.00 0.00; Ru 1.51 -0.87 -1.73; Ru 0.00 1.75 -1.73; Ru -1.51 -0.87 -1.73; Ru -2.79 1.61 -1.75; Ru 0.00 -3.22 -1.75; Ru 2.79 1.61 -1.75; Ru 0.00 0.00 -3.75"}, "saddle of the hop": {"energy_over_the_lowest_site_eV": 0.253, "place": "0.2 Å from a bridge", "nearest_neighbours_A": "2 Ru at 2.39, 1 Ru at 2.81", "height_over_the_clean_slab's_outermost_atom_A": 1.83, "most_displaced_atom_of_the_slab": "Ru, by 0.16 Å", "adatom's_Bader_charge_e": 1.07, "adatom's_Hirshfeld_moment_muB": 0.0, "change_in_the_work_function_eV": -0.26, "adatom's_rough_share_of_the_motion_along_the_path": 0.94, "atoms_around_the_adatom_A": "Al 0.00 0.00 0.00; Ru 0.96 1.23 -1.81; Ru -0.58 -1.45 -1.81; Ru -1.88 1.09 -1.78; Ru 2.30 -1.33 -1.79; Ru -3.26 -1.32 -1.83; Ru -0.48 3.48 -1.83; Ru 0.90 -0.52 -3.83"}, "other site 1": {"energy_over_the_lowest_site_eV": 0.208, "place": "an fcc hollow (above no atom of the second layer)", "nearest_neighbours_A": "3 Ru at 2.47", "height_over_the_clean_slab's_outermost_atom_A": 1.82, "most_displaced_atom_of_the_slab": "Ru, by 0.10 Å", "adatom's_Bader_charge_e": 1.11, "adatom's_Hirshfeld_moment_muB": 0.0, "change_in_the_work_function_eV": -0.27, "atoms_around_the_adatom_A": "Al 0.00 0.00 0.00; Ru -1.47 0.85 -1.79; Ru 0.00 -1.70 -1.79; Ru 1.47 0.85 -1.79; Ru 2.77 -1.60 -1.81; Ru -2.77 -1.60 -1.81; Ru 0.00 3.20 -1.81; Ru 0.00 1.60 -3.83; Ru -1.39 -0.80 -3.83; Ru 1.39 -0.80 -3.83"}}, "clean_surface": {"work_function_eV": {"r²SCAN+rVV10": 4.99, "PBEsol": 5.04, "RPBE": 4.7}, "top_layer's_d_band_centre_from_the_Fermi_level_eV": {"r²SCAN+rVV10": {"Ru": -1.47}}}, "free_atom": {"moment_muB": {"r²SCAN+rVV10": 1.0, "PBEsol": 1.0, "RPBE": 1.0}}, "run_times": ["r²SCAN+rVV10 relaxation of a bulk metal in the DFT code (2 atoms): 12 s on 8 vCPUs (AMD EPYC).", "r²SCAN+rVV10 relaxation of a clean slab (64 atoms): 934 s on 16 vCPUs (AMD EPYC).", "search for sites and paths on the learned potential PET-MAD-S v1.6.0 (65 atoms): 203 s on 8 vCPUs (AMD EPYC).", "r²SCAN+rVV10 single points that steer the search in the DFT code, 2 runs (65 atoms): 50 to 235 s each on 16 vCPUs (AMD EPYC 9755, Intel Xeon 6975P-C).", "search for sites and paths on the learned potential PET-MAD-S v1.6.0, corrected to the DFT points so far, 2 runs (65 atoms): 171 to 179 s each on 8 vCPUs (AMD EPYC, Intel Xeon).", "r²SCAN+rVV10 points that settle a minimum, and its search for lower states, in the DFT code, 2 runs (65 atoms): 2,890 to 3,530 s each on 16 vCPUs (Intel Xeon).", "r²SCAN+rVV10 points that settle a saddle, and its search for lower states, in the DFT code (65 atoms): 1,211 s on 16 vCPUs (Intel Xeon).", "r²SCAN+rVV10 single point of a clean slab, with the search for lower states, in the DFT code (64 atoms): 1,175 s on 16 vCPUs (AMD EPYC).", "r²SCAN+rVV10 states of a free atom in the DFT code (1 atoms): 222 s on 8 vCPUs (AMD EPYC).", "r²SCAN+rVV10 single points for the adatom's vibrations in the DFT code, 2 runs (65 atoms): 232 to 1,500 s each on 16 vCPUs (AMD EPYC, Intel Xeon).", "PBEsol relaxation of a bulk metal in the DFT code (2 atoms): 8 s on 8 vCPUs (AMD EPYC).", "PBEsol relaxation of a clean slab, 2 runs (64 atoms): 25 to 280 s each on 16 vCPUs (AMD EPYC).", "PBEsol single point of a clean slab, with the search for lower states, in the DFT code (64 atoms): 391 s on 16 vCPUs (AMD EPYC).", "PBEsol states of a free atom in the DFT code (1 atoms): 65 s on 8 vCPUs (AMD EPYC).", "PBEsol points that settle a minimum, and its search for lower states, in the DFT code, 2 runs (65 atoms): 215 to 907 s each on 16 vCPUs (AMD EPYC, Intel Xeon).", "PBEsol points that settle a saddle, and its search for lower states, in the DFT code (65 atoms): 297 s on 16 vCPUs (Intel Xeon).", "RPBE relaxation of a bulk metal in the DFT code (2 atoms): 8 s on 8 vCPUs (AMD EPYC).", "RPBE relaxation of a clean slab, 2 runs (64 atoms): 18 to 343 s each on 16 vCPUs (AMD EPYC).", "RPBE single point of a clean slab, with the search for lower states, in the DFT code (64 atoms): 341 s on 16 vCPUs (AMD EPYC).", "RPBE states of a free atom in the DFT code (1 atoms): 41 s on 8 vCPUs (AMD EPYC).", "RPBE points that settle a minimum, and its search for lower states, in the DFT code, 2 runs (65 atoms): 227 to 843 s each on 16 vCPUs (AMD EPYC, Intel Xeon).", "RPBE points that settle a saddle, and its search for lower states, in the DFT code (65 atoms): 413 s on 16 vCPUs (AMD EPYC)."]}